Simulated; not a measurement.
{"formula": "Ra2ScAmO6", "space_group": "Fm-3m", "property": "electric field gradients and quadrupole couplings", "method": {"name": "r²SCAN", "program": "dft", "known_error": "In our tests on 74 crystals, none a known magnet or with a U, 83 quadrupole couplings lay typically 10% from the measured ones, but small ones can be far off, and in four salts with nearly degenerate d orbitals Fe's Mössbauer splittings were mostly 1.6 to 3 times too large."}, "notes": ["The gradients are for atoms at rest. Vzz is the tensor's principal value of largest size. A coupling is the size of eQVzz/h, for the isotope's tabulated quadrupole moment Q (Stone, IAEA, INDC(NDS)-0833, 2021).", "Spin–orbit coupling is left out, which can move the gradients at and beside Am. In our tests it moved some heavy elements' by next to nothing, and Bi's in Bi₂Se₃ by over half.", "We haven't compared a gradient at Ra with measurement, so the known error doesn't cover it.", "The gradients are those of the magnetic state, whose order, uneven filling of the orbitals or slight distortion can give a site a gradient or an asymmetry that the structure's symmetry forbids. Where it makes a site's atoms differ, the largest is given. An NQR line leaves out the hyperfine field of that order, which would split it.", "The remaining notes are on the crystal's structure and ground state.", "Nearly all the compounds of Am and Ra from which the hull is built are copies of like elements' compounds, so a missing competing phase is likelier than usual.", "A partly filled 5f shell has several states in r²SCAN, and a calculation can end in one that is up to 0.1 eV per atom above the lowest, with another gap and another ranking of the magnetic orders. In our tests against measurement, r²SCAN bound trivalent americium too weakly, by about 0.8 eV for each Am atom, and tetravalent by 0.4. So it can make americium divalent where it really isn't.", "r²SCAN puts the filled 5f levels of americium too high and the empty ones too low, so the real gap may be much wider than r²SCAN's, as it was by 1.5 to 2 eV in our tests of three dioxides.", "With spin–orbit coupling a gap in r²SCAN is usually too narrow, so it needn't be nearer the real one than the gap without.", "r²SCAN can choose the wrong magnetic order, or give one to a crystal that really has none."], "caution": "The crystal's structure or ground state is in some doubt; see the notes after the results.", "values": {"sites": {"Ra": {"Vzz_1e21_V_per_m2": 0.011, "asymmetry": 0.0}, "Sc": {"Vzz_1e21_V_per_m2": 0.007, "asymmetry": 0.0, "isotope": "45Sc", "quadrupole_coupling_size_MHz": 0.037, "highest_NQR_line_MHz": 0.008}, "Am": {"Vzz_1e21_V_per_m2": null}, "O": {"Vzz_1e21_V_per_m2": 3.48, "asymmetry": 0.0, "Vzz_axis": "along ⟨100⟩ (along its bonds to Am and Sc)", "isotope": "17O", "quadrupole_coupling_size_MHz": 2.15, "highest_NQR_line_MHz": 0.646}}}, "structure": {"cell": {"a": 8.539}, "sites": [["Ra", "8c", 0.25, 0.25, 0.25], ["Sc", "4a", 0, 0, 0], ["Am", "4b", 0.5, 0.5, 0.5], ["O", "24e", 0.2495, 0, 0]], "relaxed_in": "r²SCAN", "starting_structure": "a guess, made by putting other elements into another crystal's structure, with its cell estimated from like compounds, by learned potentials and a fit to DFT's volumes"}, "ground_state": {"method": "r²SCAN", "program": "dft", "energy_above_hull_meV_per_atom": 0, "magnetic_order": "antiferromagnetic"}, "notes_on_the_results": {"notes": ["In 10²¹ V/m², Vzz comes out as −0.06 (asymmetry 0.00) at Am. That isn't given as a value, since the f shell may be partly filled, and this calculation can't be relied on for which of its orbitals are filled.", "Among the atoms of O, Vzz lies along 3 different directions.", "By Löwdin's projections, O's p orbital along the axis of Vzz holds 1.54 electrons, and the two across it 1.67 each on average. These counts move charge from anions to cations, so they compare only between sites with like neighbours, and to about 0.03 electron. In our tests an imbalance of under 0.2 electron followed the gradient poorly.", "The remaining notes are on the crystal's structure and ground state.", "The ground state's moments on americium are the spins alone, without the orbital moments that spin–orbit coupling brings. The real moments on americium, and their order, may be quite different, or they may vanish."]}, "run_times": {"this_property": ["r²SCAN single point with electric field gradients (20 atoms, 108 k-points, spin-polarised): 15 s on 16 vCPUs (Intel Xeon).", "r²SCAN single point (20 atoms, 108 k-points, spin-polarised): 21 s on 16 vCPUs (Intel Xeon).", "Together these used 9.6 vCPU-minutes."]}}